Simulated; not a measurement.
{"property": "migration barrier of a dopant or an impurity", "host": "Cu2O", "host_structure": "cuprite", "guest": "As", "defect": "interstitial As", "charge": 1, "unpaired_electrons": 0, "choice_of_charge": "A rough first look in r²SCAN tried the charges +5, +3, +1 and −1, and set aside +5, for which it had no lowest form that held its carriers. This one was taken as the lowest of the rest over part of the gap. It needn't be the stable one at a given Fermi level.", "definition": "The highest point of the lowest path that was found on which the guest can travel without end in at least one direction, counted from the defect's lowest form (a form is a relaxed local minimum), at a fixed charge and spin. As for diffusion in equilibrium, the path needn't pass through that form, though a guest that starts there has to get out of it first. The guest may take a host atom's site while that atom stays beside it (within 3.3 Å for the lowest form, unless the path has a lower one, and about 4.7 Å on the way, or 0.3 Å more in the larger cell). It leaves out the energy to form the defect, and any trapping at others.", "method": "Plane-wave PAW DFT in our DFT code, on the host's r²SCAN lattice, with the supercell fixed and all atoms free. Forms were relaxed from many starts and joined by climbing-image elastic bands, in r²SCAN at 420 eV, in 96 sites with one mean-value k-point. The search then went on from its low forms and hops in 192 sites with one mean-value k-point. In all it took 358 relaxations and 268 bands in r²SCAN. r²SCAN's barrier is from single points on the deciding structures, at 520 eV with 2×2×2 k-points. HSE06's adds to each of those the change from r²SCAN to HSE06 in the 96-site cell, where both relaxed the forms and the bands. HSE06 had no search of its own. The barrier has no spin polarisation. Single points at 420 eV, with the searches' k-points, then tested the lowest form and the highest saddle against r²SCAN's triplet and, if that lay under 2.5 eV above, against a start with opposite spins. Warnings about magnetism can come from those. A charged cell has a uniform background, and no correction, which would nearly cancel in a barrier. There is no zero-point, thermal, spin–orbit or added dispersion term.", "known_errors": "Against measured barriers of interstitials, r²SCAN missed 13 in covalent semiconductors, mostly silicon, by 0.11 eV on average (at worst 0.75 too low); 5 of H, Li and He in TiO₂, SnO₂ and In₂O₃ by 0.42 eV on average (at worst 1.15 too low); and 10 loosely measured ones, most in nitrides, by 0.43 eV on average (at worst 1.15 too low). HSE06 did about as well. None was of a halogen or in HfO₂, ZrO₂ or Al₂O₃, and a measured barrier can include trapping or be along a harder direction. The search can miss a lower form or path. A second one, with other random starts and twice the effort, moved 3 of 97 barriers by over 0.1 eV. VASP, on the same structures, came within 0.02 eV of 18 r²SCAN barriers of closed-shell defects in hosts with a gap, on average, and 0.11 at worst.", "doubts": ["Some of these results are doubtful; see the notes after them."], "migration_barrier_eV": {"r2SCAN": 0.55, "HSE06": null}, "r2SCAN_barrier_is_for_travel": "in all three dimensions", "why_null": {"HSE06": "In the smaller cell the highest point of its hop was an end that had to be held in place, so HSE06's change wasn't taken at a saddle."}, "directions": {"about": "These are r²SCAN's as relaxed, and those by extent count from form A. Directions and planes are in the conventional cell, and stand for their equivalents, which together may span more dimensions than one path does. All but the lowest had a lighter search, and so are upper bounds.", "r2SCAN_barriers_by_extent_of_travel_eV": {"in all three dimensions": 0.58}}, "path": {"about": "Structures and energies here are r²SCAN's as relaxed, before the final single points, and energies count from form A. A letter stands for all of a form's copies by symmetry, and a hop may be taken either way. Up to five of the lowest forms are listed, with those on the path. Other atoms than those named may lie well off their sites. A hop's end can differ from its form's energy, since with few k-points the copies do, and since nearly alike structures count as one form.", "forms": {"A": {"r2SCAN_energy_eV": 0.0, "is": "As between the sites, with a displaced O atom 2.7 Å from it. Nearest to the guest are 6 Cu at 2.26 to 2.62 Å and 1 O at 2.73 Å."}, "B": {"r2SCAN_energy_eV": 0.01, "is": "As 0.5 Å from a site of O, with a displaced O atom 1.8 Å from it. Nearest to the guest are 1 O at 1.81 Å and 2 Cu at 2.19 to 2.21 Å."}, "C": {"r2SCAN_energy_eV": 0.02, "is": "As 0.6 Å from a site of O, with a displaced O atom 1.8 Å from it. Nearest to the guest are 1 O at 1.79 Å and 2 Cu at 2.18 to 2.24 Å."}, "D": {"r2SCAN_energy_eV": 0.03, "is": "As 0.3 Å from a site of O, with a displaced O atom 1.8 Å from it. Nearest to the guest are 1 O at 1.80 Å and 1 Cu at 2.18 Å."}, "E": {"r2SCAN_energy_eV": 0.05, "is": "As 0.9 Å from a site of Cu, with a displaced O atom 1.8 Å from it. Nearest to the guest are 1 O at 1.77 Å."}, "F": {"r2SCAN_energy_eV": 0.18, "is": "As 0.6 Å from a site of O, with a displaced O atom 1.9 Å from it. Nearest to the guest are 1 O at 1.91 Å and 2 Cu at 2.19 to 2.24 Å."}, "G": {"r2SCAN_energy_eV": 0.23, "is": "As 1.0 Å from a site of O, with a displaced O atom 2.6 Å from it. Nearest to the guest are 4 Cu at 2.21 to 2.37 Å, 1 O at 2.59 Å and 1 Cu at 2.65 Å."}, "H": {"r2SCAN_energy_eV": 0.33, "is": "As between the sites. Nearest to the guest are 1 O at 2.01 Å, 1 Cu at 2.20 Å and 2 Cu at 2.48 Å."}, "I": {"r2SCAN_energy_eV": 0.4, "is": "As 0.5 Å from a site of Cu, with a displaced Cu atom 2.2 Å from it. Nearest to the guest are 2 O at 2.05 to 2.24 Å and 1 Cu at 2.21 Å."}}, "hops": [{"hop": 1, "between": ["A", "F"], "largest_moves": "Cu by 1.0 Å, O by 0.8 Å and As by 0.6 Å", "r2SCAN_energies_along_it_eV": [0.0, 0.05, 0.16, 0.19, 0.4, 0.35, 0.19]}, {"hop": 2, "between": ["B", "F"], "largest_moves": "Cu by 1.1 Å and As by 0.7 Å", "r2SCAN_energies_along_it_eV": [0.01, 0.08, 0.21, 0.33, 0.2, 0.19]}, {"hop": 3, "between": ["B", "G"], "largest_moves": "O by 1.2 Å and As by 1.2 Å", "r2SCAN_energies_along_it_eV": [0.0, 0.05, 0.26, 0.24, 0.29]}, {"hop": 4, "between": ["H", "A"], "largest_moves": "Cu by 1.0 Å and O by 0.9 Å", "r2SCAN_energies_along_it_eV": [0.28, 0.38, 0.25, 0.09, 0.0]}, {"hop": 5, "between": ["H", "I"], "largest_moves": "Cu by 1.2 Å and As by 1.1 Å", "r2SCAN_energies_along_it_eV": [0.28, 0.33, 0.4, 0.37, 0.35]}, {"hop": 6, "between": ["I", "I"], "largest_moves": "Cu by 1.9 Å and As by 0.5 Å", "r2SCAN_energies_along_it_eV": [0.4, 0.43, 0.58, 0.46, 0.37, 0.35], "is_the_highest": true}], "a_sequence_of_hops_that_repeats": [1, 2, 3, 3, 2, 1, 4, 5, 6, 5, 4], "at_the_highest_saddle": "Nearest to the guest are 2 O at 2.13 to 2.14 Å, 1 Cu at 2.21 Å and 2 Cu at 2.60 to 2.61 Å."}, "other_spins_with_energies_over_this_lowest_form": [{"unpaired_electrons": 2, "lowest_form_eV": {"r2SCAN": 0.09}, "top_of_its_path_eV": {"r2SCAN": 0.62}}], "r2SCAN_as_relaxed_by_sites_in_the_supercell_eV": {"96": 0.62, "192": 0.58, "96, for the larger cell's form and saddle": 0.63}, "structures": {"about": "The cells are the host's r²SCAN ones. The atoms are those within 4.5 Å of the guest, in Å from it, as r²SCAN relaxed them. The saddle needn't lie beside the lowest form.", "space_group": "Pn-3m (224)", "conventional_cell_ang": [[4.246, 0.0, 0.0], [0.0, 4.246, 0.0], [0.0, 0.0, 4.246]], "supercell_ang": [[8.491, 8.491, 8.491], [-8.491, 8.491, -8.491], [-8.491, 8.491, 8.491]], "lowest_form": ["As 0.00 0.00 0.00", "Cu -0.24 -0.26 -2.23", "Cu 2.23 0.24 0.94", "Cu 0.19 2.23 0.96", "Cu 1.34 1.37 -1.52", "Cu -0.38 -2.42 0.88", "Cu -2.44 -0.38 0.89", "O 1.89 1.94 0.25", "O -1.48 -1.48 2.06", "Cu -0.38 -0.39 3.09", "Cu -2.35 1.76 -1.40", "Cu 1.78 -2.35 -1.41", "O -1.54 -1.57 -2.64", "O 0.71 -3.36 -0.29", "O -3.37 0.70 -0.29", "O 2.83 -1.28 1.82", "O -1.31 2.82 1.87", "Cu -2.49 -2.51 -1.38", "O -1.32 2.87 -2.47", "O 2.90 -1.33 -2.48", "Cu -0.27 1.83 -3.61", "Cu 1.86 -0.28 -3.61", "O 0.79 0.78 3.93", "Cu 1.79 -2.36 2.90", "Cu -0.28 3.92 -1.36", "Cu -2.38 1.76 2.93", "Cu 3.94 -0.30 -1.35", "Cu 1.98 1.96 3.11", "Cu -2.53 -0.36 -3.61", "Cu -0.33 -2.56 -3.61", "O 2.68 2.65 -2.35"], "highest_saddle": ["As 0.00 0.00 0.00", "O -1.32 1.35 -0.99", "O 1.03 -1.33 1.33", "Cu -1.55 0.00 1.57", "Cu -0.26 -1.93 -1.73", "Cu 1.75 1.91 0.30", "Cu 2.07 0.00 -2.04", "Cu -2.42 0.20 -1.89", "Cu 1.93 -0.20 2.45", "Cu -0.31 2.39 -2.08", "Cu 2.11 -2.38 0.32", "O 0.82 -1.03 -2.96", "O 2.98 1.02 -0.77", "Cu -2.44 -2.10 0.44", "Cu -0.18 -2.16 2.47", "Cu -2.46 2.17 0.23", "Cu -0.42 2.11 2.49", "O -1.31 -3.05 -0.69", "O 0.72 3.03 1.35", "O -3.49 -1.00 1.54", "O -1.51 1.01 3.55", "Cu -0.24 0.04 -4.01", "Cu 4.05 -0.04 0.28", "Cu -0.32 4.19 0.35", "Cu -0.31 -4.20 0.34"]}, "notes_on_the_results": {"doubts": ["The lowest form's or the saddle's largest moves, in the smaller cell and then in HSE06, add up to over 0.8 Å, so HSE06's value is less sure."]}, "warnings_in_any_run_including_those_set_aside": {"cutoff_below_recommended": "The cutoff of 420 eV is below the recommended 500 eV.", "neb_end_point": "The first end point is at least 0.661 eV higher than another geometry on the same side of the energy maximum, so the barrier from this end point is underestimated.", "barrier_in_doubt": "The path is highest at an end point, so it has no barrier, to the accuracy of force_tolerance.", "lost_moment": "An atom or the cell lost its initial magnetic moment.", "changed_spin": "The magnetic moment of an atom or the cell changed by 0.1 Bohr magnetons between two SCF runs.", "neb_electronic_states": "The barrier may be based on energies from two different electronic states.", "changed_order": "The magnetic order differs from the initial order or from that of an earlier SCF run.", "gap_may_close": "The band gap may be spurious or overestimated because this calculation uses exact exchange with too few k-points."}, "run_times": ["a first look at one charge, with several r²SCAN relaxations side by side, in our DFT code (97 atoms): 356 s on 16 vCPUs (AMD EPYC).", "a stretch of the search, which is many r²SCAN relaxations and elastic bands, in our DFT code, 19 runs (97 to 193 atoms): 2,474 to 7,345 s each on 16 vCPUs (AMD EPYC).", "r²SCAN single point, in our DFT code, 6 runs (97 atoms): 23 to 39 s each on 16 vCPUs (AMD EPYC).", "r²SCAN single point, at the higher cutoff and on the finer mesh, in our DFT code, 10 runs (193 atoms): 279 to 615 s each on 16 vCPUs (AMD EPYC).", "relaxations in r²SCAN and then in HSE06, in our DFT code, 6 runs (97 atoms): 245 to 925 s each on 16 vCPUs (AMD EPYC, Intel Xeon).", "elastic bands in r²SCAN and then in HSE06, with their ends' relaxations, in our DFT code, 4 runs (97 atoms): 1,075 to 2,644 s each on 16 vCPUs (AMD EPYC).", "HSE06 single point, in our DFT code, 2 runs (97 atoms): 158 to 362 s each on 16 vCPUs (AMD EPYC).", "r²SCAN single points that test a closed shell against spin-polarised states, in our DFT code (193 atoms): 678 s on 16 vCPUs (AMD EPYC).", "r²SCAN and HSE06 single points that test a closed shell against spin-polarised states, in our DFT code, 2 runs (97 atoms): 920 to 1,432 s each on 16 vCPUs (AMD EPYC).", "a stretch of the search, which is many r²SCAN relaxations and elastic bands, in our DFT code, 5 runs (193 atoms): 6,733 to 7,692 s each on 32 vCPUs (AMD EPYC).", "elastic bands in r²SCAN and then in HSE06, with their ends' relaxations, in our DFT code, 2 runs (97 atoms): 1,885 to 4,023 s each on 32 vCPUs (AMD EPYC, Intel Xeon)."]}